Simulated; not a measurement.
{"material": "amorphous Ge₄₀Te₄₅Se₁₅", "family": "selector and phase-change alloys", "design": {"base": "Te", "second": "Se", "second_percent": 15, "third": "Ge", "third_percent": 40, "fourth": null, "fourth_percent": 0}, "nominal_atomic_percent": {"Ge": 40.0, "Se": 15.0, "Te": 45.0}, "method": "One cell of this glass, which learned potentials quenched from the melt and DFT then relaxed. One cell's values scatter about the glass's. The melts were cooled under a load, which was chosen to bring six trial glasses near their measured densities. So fast a quench leaves more disorder than a real glass has, and the composition may really crystallise or unmix. VASP then calculated the cells in r²SCAN+rVV10 at one k-point, without spin. A cell counts as relaxed if no force is over 0.15 eV/Å. A learned potential proposes how the ions follow a strain or a field, and directions in which it slides are pinned. That can leave one cell's modulus a fifth too high. The moduli are Voigt's averages, an upper bound. Neighbours are counted within 0.4 Å of the sum of their covalent radii but not across four-membered rings, and their means are over the atoms. The mean bond length averages each kind of bond's median. The formation energy is from the elements' crystals and molecules, whose runs had their own cutoff and k-meshes, with no correction. The electrons' responses are plain r²SCAN's. The spectrum is of independent electrons on a finer mesh, with the empty bands raised by HSE06's shift. Tauc's line is fitted where α is 100,000 to 400,000 per cm. The index is at 1550 nm, from that spectrum alone. The index leaves out the defects' absorption, below the Tauc gap or under 0.25 eV in r²SCAN. A nearly gapless cell's index can be a fifth from the others'.", "check_against_measurements": {"summary": "Against measurements on chalcogenide films and glasses, this method's mean error, and its root-mean-square error in a change, were: density 3% low and 4% (32 cases, and 1 with no value); Young's modulus 14% low and 20% (32 cases); index 7% high and 11% (18 cases); dielectric constant κ 4% high and 24% (8 cases, and 2 with no value); Tauc gap 22% low and 29% (27 cases). Over amorphous materials of all sorts, they were 1% high and 2% for 50 bond lengths, and 1% high and 13% for 53 coordination numbers. Between like materials the Tauc gap did no better than predicting no change. There were too few cases to judge dielectric constant κ. No formation energy or thermal conductivity was compared.", "properties": {"density": {"bar": "met", "least_change_taken_as_resolved": "10%"}, "Young's modulus": {"bar": "missed, with an error in a change of 20%, against a bar of 13% and 44% for predicting no change", "least_change_taken_as_resolved": "22%"}, "refractive index": {"bar": "missed, with an error in a change of 11%, against a bar of 3.5% and 22% for predicting no change", "least_change_taken_as_resolved": "13%"}, "mean bond length": {"bar": "missed, with an error in a change of 2.7% among films, against a bar of 2% and 22% for predicting no change", "least_change_taken_as_resolved": "4%"}, "mean coordination number": {"bar": "missed, with an error in a change of 13% (15% among films), against a bar of 10% and 69% for predicting no change", "least_change_taken_as_resolved": "17%"}}, "failed": {"Tauc gap, between like materials": "an error in a change of 29%, against a bar of 9% and 24% for predicting no change"}}, "atoms_in_the_cell": {"Ge": 40, "Se": 15, "Te": 45}, "density_g_per_cm3": 5.202, "youngs_modulus_gpa": 24.754, "mean_coordination": 2.76, "mean_bond_length_angstrom": 2.608, "formation_energy_ev_per_atom": -0.01, "static_dielectric_constant": 20.696, "refractive_index": 3.929, "tauc_gap_ev": 0.586, "bulk_modulus_gpa": 17.78, "shear_modulus_gpa": 9.761, "electronic_dielectric_constant": 12.999, "hse06_gap_between_levels_at_gamma_ev": 0.593, "failures": [], "structure_from_the_learned_potential": {"cubic_cell_side_angstrom": 14.527, "positions_angstrom": {"Ge": [[12.019, 12.992, 1.001], [4.746, 5.465, 2.82], [2.955, 7.468, 11.167], [12.792, 8.751, 5.543], [13.305, 6.755, 2.762], [10.517, 1.448, 8.433], [5.866, 5.139, 10.273], [11.219, 3.834, 0.724], [14.178, 8.776, 11.869], [4.94, 9.556, 4.164], [9.829, 5.262, 9.388], [2.066, 0.242, 10.02], [1.324, 4.267, 2.865], [6.222, 1.679, 9.293], [1.533, 0.534, 0.645], [14.033, 5.435, 10.778], [2.231, 14.096, 6.015], [7.962, 2.875, 2.866], [2.626, 3.67, 10.123], [11.322, 3.433, 3.286], [13.958, 0.776, 3.607], [14.318, 1.606, 9.711], [7.439, 9.932, 14.233], [4.801, 14.298, 12.646], [6.877, 11.238, 9.005], [9.632, 9.449, 7.767], [10.386, 8.892, 1.721], [10.486, 11.542, 12.88], [10.909, 8.48, 11.602], [8.023, 8.143, 11.254], [4.82, 2.342, 1.121], [2.327, 7.773, 5.152], [6.717, 6.803, 1.576], [10.653, 2.511, 11.937], [3.169, 12.176, 2.215], [6.57, 13.728, 0.978], [13.935, 12.795, 3.287], [2.656, 11.132, 12.039], [9.235, 9.786, 3.948], [9.373, 12.828, 6.972]], "Se": [[5.706, 3.233, 3.55], [13.508, 9.089, 3.317], [11.258, 6.606, 1.625], [5.497, 3.029, 11.27], [12.725, 7.202, 12.838], [0.615, 7.733, 9.959], [9.334, 1.207, 10.486], [6.909, 0.493, 13.391], [0.622, 6.237, 1.442], [11.678, 13.774, 13.191], [11.735, 1.293, 4.296], [3.333, 4.366, 1.123], [9.286, 4.026, 4.435], [8.882, 8.044, 14.521], [7.367, 10.404, 11.914]], "Te": [[1.63, 11.996, 4.555], [7.483, 11.237, 6.265], [1.578, 9.26, 13.543], [7.536, 4.784, 8.276], [12.134, 10.34, 0.251], [13.248, 2.563, 11.963], [9.709, 4.951, 11.962], [3.74, 5.873, 8.906], [0.403, 3.895, 8.496], [4.272, 2.371, 7.468], [7.224, 8.52, 8.696], [3.205, 5.318, 5.05], [4.81, 0.025, 6.067], [1.648, 4.973, 12.364], [13.133, 4.862, 4.575], [0.321, 12.716, 0.709], [0.172, 7.326, 6.595], [8.702, 0.774, 6.682], [12.621, 10.621, 10.903], [10.348, 7.759, 5.417], [2.878, 1.581, 13.179], [5.904, 6.74, 12.302], [2.927, 8.678, 2.722], [7.091, 7.961, 4.023], [1.012, 1.809, 5.426], [4.39, 12.04, 13.854], [3.699, 10.001, 10.022], [11.355, 3.834, 7.904], [8.633, 11.926, 0.867], [1.396, 12.983, 8.177], [14.191, 2.211, 1.345], [3.927, 9.3, 6.544], [8.275, 0.299, 2.854], [5.512, 11.989, 3.503], [8.469, 3.857, 0.471], [11.281, 7.461, 9.113], [10.037, 1.373, 14.27], [12.696, 0.053, 8.324], [4.858, 13.867, 10.106], [9.558, 12.028, 9.441], [5.212, 8.795, 0.475], [3.28, 0.451, 2.549], [11.347, 12.375, 5.242], [0.864, 12.987, 11.678], [12.861, 10.891, 6.973]]}}, "structure_relaxed_by_dft": {"cubic_cell_side_angstrom": 14.641, "positions_angstrom": {"Ge": [[12.146, 13.126, 0.963], [4.796, 5.53, 2.79], [3.02, 7.63, 11.255], [12.814, 8.607, 5.728], [13.337, 6.705, 2.789], [10.763, 1.565, 8.491], [5.941, 5.192, 10.399], [11.249, 3.806, 0.71], [14.383, 8.827, 11.937], [4.886, 9.708, 4.257], [9.887, 5.357, 9.503], [1.919, 0.155, 10.07], [1.397, 4.303, 2.866], [6.2, 1.653, 9.369], [1.489, 0.557, 0.583], [14.17, 5.576, 10.778], [2.296, 14.325, 5.999], [7.945, 2.842, 2.811], [2.737, 3.741, 10.185], [11.305, 3.376, 3.251], [14.044, 0.829, 3.56], [14.493, 1.774, 9.715], [7.497, 10.022, 14.353], [4.766, 14.485, 12.805], [6.855, 11.398, 8.892], [9.65, 9.536, 7.887], [10.474, 8.896, 1.782], [10.666, 11.483, 13.034], [11.074, 8.349, 11.901], [8.044, 8.209, 11.31], [4.798, 2.363, 1.094], [2.312, 7.79, 5.145], [6.823, 6.907, 1.624], [10.84, 2.505, 12.016], [3.107, 12.305, 2.329], [6.595, 13.776, 0.902], [14.0, 12.947, 3.253], [2.67, 11.288, 12.107], [9.33, 9.775, 4.067], [9.67, 12.913, 7.206]], "Se": [[5.697, 3.267, 3.511], [13.429, 9.027, 3.473], [11.385, 6.61, 1.467], [5.479, 3.067, 11.341], [13.097, 7.107, 12.918], [0.699, 7.89, 9.966], [9.51, 1.284, 10.499], [6.933, 0.494, 13.458], [0.64, 6.33, 1.55], [11.741, 13.818, 13.225], [11.758, 1.2, 4.171], [3.348, 4.422, 1.086], [9.271, 3.956, 4.403], [8.937, 8.132, 14.637], [7.351, 10.469, 12.037]], "Te": [[1.521, 12.185, 4.628], [7.783, 11.444, 6.223], [1.555, 9.478, 13.655], [7.599, 4.831, 8.393], [12.283, 10.392, 0.361], [13.488, 2.659, 12.006], [9.908, 4.986, 12.082], [3.812, 6.025, 9.056], [0.606, 3.925, 8.462], [4.33, 2.395, 7.51], [7.182, 8.663, 8.735], [3.406, 5.414, 5.106], [4.899, 0.106, 5.99], [1.638, 4.934, 12.38], [13.161, 4.772, 4.55], [0.307, 12.816, 0.672], [0.161, 7.086, 6.545], [8.987, 0.723, 6.771], [12.653, 10.584, 11.078], [10.34, 7.696, 5.605], [2.844, 1.662, 13.249], [5.998, 6.746, 12.446], [2.922, 8.775, 2.735], [7.067, 8.101, 4.12], [0.891, 1.831, 5.475], [4.315, 12.224, 14.005], [3.797, 10.127, 10.126], [11.502, 3.99, 8.03], [8.686, 11.992, 0.907], [1.472, 13.108, 8.123], [14.34, 2.316, 1.335], [3.745, 9.453, 6.586], [8.177, 0.281, 2.863], [5.458, 12.156, 3.659], [8.528, 3.795, 0.426], [11.303, 7.6, 9.283], [10.163, 1.299, 14.3], [12.946, 0.136, 8.357], [4.59, 14.131, 10.227], [9.501, 12.027, 9.669], [5.268, 8.848, 0.483], [3.213, 0.498, 2.534], [11.774, 12.494, 5.595], [0.754, 13.043, 11.694], [13.161, 10.729, 7.155]]}}, "run_times": ["melt and quench on a learned NEP in LAMMPS, and an anneal on PET-MAD-S 1.6, 6 runs (100 atoms): 992 to 1,530 s each on 4 vCPUs (AMD EPYC).", "r²SCAN+rVV10 relaxation in VASP, 6 runs (100 atoms): 614 to 2,959 s each on 16 vCPUs (AMD EPYC).", "r²SCAN response to a field in VASP, 3 runs (100 atoms): 3,139 to 3,384 s each on 16 vCPUs (AMD EPYC).", "r²SCAN+rVV10 force constants in VASP, 3 runs (100 atoms): 426 to 581 s each on 16 vCPUs (AMD EPYC, Intel Xeon).", "r²SCAN+rVV10 elastic constants in VASP, 6 runs (100 atoms): 729 to 3,039 s each on 16 vCPUs (AMD EPYC, Intel Xeon).", "HSE06 levels in VASP, 4 runs (100 atoms): 135 to 237 s each on 16 vCPUs (AMD EPYC).", "r²SCAN optical spectrum in VASP, 4 runs (100 atoms): 509 to 661 s each on 16 vCPUs (AMD EPYC).", "r²SCAN response to a field in VASP, with no result: 85 s on 16 vCPUs (AMD EPYC)."]}